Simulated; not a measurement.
{"formula": "Sr2ZnSbP", "space_group": "Cmc2_1", "property": "piezoelectric response", "method": {"name": "r²SCAN+rVV10, from the Berry phases and stresses of strained cells, the Born charges and the vibrations at Γ, at 0 K, with the response to a field in r²SCAN", "program": "dft", "known_error": "In our tests of r²SCAN on three crystals like wurtzite, d₃₃ was 2 to 20% from the measured one, and a soft crystal's coefficients, or those whose electrons' and atoms' parts largely cancel, can be much further off."}, "notes": ["The coefficients are the independent ones of one domain, in Voigt's notation, with x along a and y in the plane of a and b. e is for a held strain, and d for a free crystal. Both change sign in the inverted crystal.", "The values leave out spin–orbit coupling."], "caution": "The crystal's structure or ground state is in some doubt; see the notes after the results.", "values": {"largest_longitudinal_e_C_per_m2": 0.21, "largest_longitudinal_d_pC_per_N": 3.8, "largest_shear_d_pC_per_N": 6.5, "size_of_hydrostatic_d_pC_per_N": 1.2, "largest_longitudinal_g_mV_m_per_N": 28.2, "largest_thickness_coupling_k2_percent": 0.5, "largest_shear_thickness_coupling_k2_percent": 0.8, "largest_clamped_film_e31f_C_per_m2": 0.24, "largest_harvesting_figure_GPa": 0.39, "e_C_per_m2": {"e15": -0.02, "e24": -0.17, "e31": 0.11, "e32": -0.23, "e33": 0.02}, "d_pC_per_N": {"d15": -0.7, "d24": -6.5, "d31": 1.8, "d32": -3.8, "d33": 0.8}, "elastic_constants_GPa": {"C11": 114, "C12": 27.9, "C13": 17.8, "C22": 79.1, "C23": 19.4, "C33": 69.8, "C44": 25.4, "C55": 26.8, "C66": 31.5}}, "structure": {"cell": {"a": 4.351, "b": 18.385, "c": 7.192}, "sites": [["Sr", "4a", 0, 0.0115, 0], ["Sr", "4a", 0, 0.1925, 0.2413], ["Zn", "4a", 0, 0.3741, 0.0696], ["Sb", "4a", 0, 0.1657, 0.7455], ["P", "4a", 0, 0.4282, 0.7765]], "relaxed_in": "r²SCAN+rVV10", "starting_structure": "a calculated one, made by putting other elements into a structure from the Materials Project or the Crystallography Open Database and relaxing it with the learned potential PET-OMat"}, "ground_state": {"method": "r²SCAN+rVV10", "program": "dft", "energy_above_hull_meV_per_atom": 0, "magnetic_order": "none"}, "notes_on_the_results": {"notes": ["The longitudinal e is largest in size along (x, y, z) = (0.00, 0.82, 0.57), at −0.21 C/m². Of that, +0.05 comes from the electrons with the atoms held, and −0.26 from the atoms' shifts.", "A plate's most nearly longitudinal thickness vibration has a coupling k² of up to 0.5%, with the plate's normal along (x, y, z) = (0.00, 0.81, 0.59). Along it, the static permittivity with the cell held is 15.3, and the stiffness against stretching is 74 GPa. A shear thickness vibration's k² is up to 0.8%, with the normal along b. Its motion is along (x, y, z) = (0.00, 0.00, 1.00), with an e of 0.17 C/m² in size and a stiffness at zero field of 25.4 GPa. The static permittivity along that normal is 14.7.", "In a film that its substrate holds in the plane, the transverse coefficient e₃₁,f, which is the charge on its faces for a stretch in the plane, is up to 0.24 C/m² in size, with the film's normal along c. With that normal, e₃₁,f is −0.24 C/m² for a stretch along (x, y, z) = (0.00, 1.00, 0.00), against +0.11 for one across that. Of the −0.24, −0.02 comes from the electrons with the atoms held, and −0.22 from the atoms' shifts. The harvesting figure e₃₁,f²/ε is up to 0.39 GPa, with the normal along c, where the film's relative permittivity is 16.3.", "In size, the largest longitudinal d is 3.8 pC/N, along (x, y, z) = (0.00, 0.83, 0.56). The largest voltage coefficient g of a plate with electrodes on its faces, which is d over the free crystal's permittivity, both along its normal, is 28.2 mV m/N, along (x, y, z) = (0.00, 0.84, 0.54). The largest shear coefficient of any cut is 6.5 pC/N in size, with the field along b, and the shear in a plane that contains the field. The hydrostatic coefficient, which is the polarisation that an equal pressure on all sides gives, is 1.2 pC/N in size. For a field along the polar axis, in whichever sense gives the larger result, the least of the three principal strain coefficients is −1.8 pC/N.", "The remaining notes are on the crystal's structure and ground state.", "In r²SCAN+rVV10, a gap as narrow as this crystal's is often half the real one, or less."]}, "run_times": {"this_property": ["r²SCAN+rVV10 finite-difference Γ-point phonons with their ground state (10 atoms, 120 k-points): 3.6 min on 16 vCPUs (Intel Xeon).", "r²SCAN DFPT permittivity and Born charges with their ground state (10 atoms, 120 k-points, 720-point k-mesh for the density and further k-points of its own for the field's response): 3.6 min on 16 vCPUs (AMD EPYC).", "r²SCAN+rVV10 single point with Berry-phase polarisation, 7 runs (10 atoms, 320 k-points): 15 to 32 s each on 16 vCPUs (Intel Xeon), summing to 2.9 min.", "Together these used 2.7 vCPU-hours."]}}